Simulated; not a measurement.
{"formula": "CsLaTa2O7", "space_group": "P4/mmm", "property": "spin–orbit splittings at the band edges", "method": {"name": "r²SCAN with spin–orbit coupling", "program": "dft", "known_error": "In our tests on 11 semiconductors with no atom heavier than tellurium, r²SCAN's split-off energies were typically 5% under the measured ones (in Carrier and Wei, arXiv:cond-mat/0403409), while its gaps are usually too narrow, and its spin splittings have had only one test against measurement (Sakano et al., arXiv:1205.3005)."}, "notes": ["The bands, and so the gap, were made self-consistent with spin–orbit coupling, with no atom moved.", "The crystal has an inversion, which with time reversal keeps every level twofold, so no band's spins are split.", "The remaining notes are on the crystal's structure and ground state.", "The gap in r²SCAN is typically 20 to 30% too narrow, by our tests."], "values": {"r²SCAN_gap_without_the_coupling_eV": 2.82, "r²SCAN_gap_with_the_coupling_eV": 2.82, "valence_top_at": "M", "conduction_bottom_at": "Γ", "valence_spin_splitting_meV": 0, "valence_spin_splitting_coefficient_α_eV_Å": 0, "conduction_spin_splitting_meV": 0, "conduction_spin_splitting_coefficient_α_eV_Å": 0}, "structure": {"cell": {"a": 3.895, "c": 11.415}, "sites": [["Cs", "1a", 0, 0, 0], ["La", "1b", 0, 0, 0.5], ["Ta", "2h", 0.5, 0.5, 0.3013], ["O", "1d", 0.5, 0.5, 0.5], ["O", "2h", 0.5, 0.5, 0.1452], ["O", "4i", 0, 0.5, 0.3381]], "relaxed_in": "r²SCAN", "starting_structure": "a calculated one, made by putting other elements into a structure from the Materials Project or the Crystallography Open Database and relaxing it with the learned potential PET-OMat"}, "ground_state": {"method": "r²SCAN", "program": "dft", "energy_above_hull_meV_per_atom": 3, "magnetic_order": "none"}, "notes_on_the_results": {"notes": ["Without the coupling, neither edge is a threefold level that lies clear of the other bands, so no split-off energy is given."]}, "run_times": {"this_property": ["r²SCAN+SOC single point with band energies (11 atoms, 50 k-points, with a search for the band edges over many further k-points): 8 s on 16 vCPUs (AMD EPYC)."]}}